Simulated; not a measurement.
{"formula": "YNiAl4Ge2", "space_group": "R-3m", "property": "Raman spectrum", "method": {"name": "harmonic modes at Γ, from force constants by perturbation theory in r²SCAN", "program": "The DFT code, with our own scripts for the modes and their symmetries", "known_error": "In our tests on 8 metals, half of 23 measured Raman lines were met within 2.1%, but three were 13 to 15% off."}, "notes": ["Only a few kinds of bond are examined in naming a mode's motion, so it may also stretch others.", "The lines' areas aren't calculated.", "The k-points can move a metal's low modes far: in our tests a denser mesh raised one by half in one metal, and made a large imaginary one real in another."], "caution": "Some of these results are doubtful; see the notes after them.", "structure": {"cell": {"a": 4.07, "c": 30.852}, "sites": [["Y", "3a", 0, 0, 0], ["Ni", "3b", 0, 0, 0.5], ["Al", "6c", 0, 0, 0.189], ["Al", "6c", 0, 0, 0.423], ["Ge", "6c", 0, 0, 0.2764]], "relaxed_in": "r²SCAN", "starting_structure": "a calculated one from the Open Quantum Materials Database"}, "values": {"lines_allowed_by_symmetry": 6, "strongest_line_cm-1": null, "strongest_line_percent_of_area": null, "strongest_line_efficiency_1e-9_per_cm_per_sr": null, "total_efficiency_1e-9_per_cm_per_sr": null, "lines": [{"frequency_cm-1": 109, "symmetry": "Eg", "kinetic_energy_and_motion": "Ge 76%, Al 24%"}, {"frequency_cm-1": 169, "symmetry": "A1g", "kinetic_energy_and_motion": "Ge 90%"}, {"frequency_cm-1": 285, "symmetry": "Eg", "kinetic_energy_and_motion": "Al 78%, Ge 22%; stretches Al–Ge"}, {"frequency_cm-1": 286, "symmetry": "A1g", "kinetic_energy_and_motion": "Al 98%; stretches Al–Ge"}, {"frequency_cm-1": 312, "symmetry": "A1g", "kinetic_energy_and_motion": "Al 92%; stretches Al–Ge"}, {"frequency_cm-1": 334, "symmetry": "Eg", "kinetic_energy_and_motion": "Al 98%"}], "optical_modes_by_where_symmetry_allows_them": {"Raman": "3A1g + 3Eg", "infrared": "4A2u + 4Eu"}}, "ground_state": {"method": "r²SCAN", "program": "dft", "energy_above_hull_meV_per_atom": 0, "magnetic_order": "none"}, "notes_on_the_results": {"notes": ["In r²SCAN the crystal has no gap, so any laser would be in resonance.", "A separate calculation of its harmonic spectrum, by frozen waves, found no imaginary mode at its own wavevectors."]}, "run_times": {"this_property": ["r²SCAN DFPT Γ-point phonons with their ground state (8 atoms, 722 k-points): 13 min on 16 vCPUs (AMD EPYC)."]}}